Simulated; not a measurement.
{"formula": "GaTe", "space_group": "C2/m", "property": "the optical frequencies, with the atoms that move in each", "method": {"name": "lattice dynamics at Γ, starting from the crystal as relaxed in rVV10", "program": "VASP 6.6.1", "run_in": "rVV10", "as_run": ["VASP calculated the vibrations at Γ from displacements in rVV10, for the relaxed crystal."], "in_general": "The harmonic frequencies at the zone centre of the primitive cell are calculated in the ground state's own method and magnetic order, for a metal or an insulator. They leave out the longitudinal shift, anharmonicity and the rest of the zone, so they can't show that a crystal is stable. Against 15 or more crystals' measurements, r²SCAN's and HSE06's highest frequency was typically 2 or 3% off, more if soft. Our DFT code gives the force constants, or VASP the forces on displaced atoms, from which our own scripts take them. The scripts impose the crystal's symmetry and the acoustic sum rule, and find the modes."}, "notes": ["VASP calculated the vibrations at Γ from displacements in rVV10, for the relaxed crystal."], "structure": {"cell": {"a": 17.498, "b": 4.197, "c": 10.59, "beta": 102.98}, "sites": [["Ga", "4i", 0.0634, 0, 0.0812], ["Ga", "4i", 0.2591, 0, 0.7026], ["Ga", "4i", 0.3648, 0, 0.5815], ["Te", "4i", 0.0374, 0, 0.3289], ["Te", "4i", 0.343, 0, 0.3198], ["Te", "4i", 0.342, 0, 0.9535]], "relaxed_in": "rVV10", "starting_structure": "a measured one from the Crystallography Open Database"}, "values": {"lowest_optical_vibration_at_Γ_in_cm⁻¹": 39, "highest_vibration_at_Γ_without_the_longitudinal_shift_in_cm⁻¹": 261}, "notes_on_the_results": {"notes": ["Optical vibrations at Γ in cm⁻¹, each with the element that has the largest share of its kinetic energy: 39 (63% Te), 39 (64% Te), 39 (63% Te), 47 (64% Te), 48 (71% Te), 53 (61% Te), 59 (64% Te), 61 (60% Te), 64 (61% Te), 72 (65% Te), 83 (55% Te), 87 (82% Te), 98 (94% Te), 106 (96% Te), 106 (92% Te), 126 (53% Te), 136 (60% Te), 143 (58% Ga), 148 (64% Ga), 150 (63% Ga), 154 (62% Ga), 154 (63% Ga), 159 (64% Ga), 159 (63% Ga), 163 (70% Ga), 179 (71% Ga), 187 (69% Ga), 192 (75% Ga), 194 (74% Ga), 197 (81% Ga), 246 (96% Ga), 253 (95% Ga), 261 (94% Ga). In a polar crystal these are the transverse frequencies.", "Each element's frequency in cm⁻¹, if one of its atoms moved in every primitive cell, all in step, with the other atoms held, as a root mean square over sites and directions: Ga 161 and Te 106. The root mean square of all the frequencies at Γ, with the three acoustic ones as zero, is 137 cm⁻¹."]}, "run_times": {"this_calculation": ["VASP, rVV10 forces in one displaced cell for Γ phonons, 48 runs (12 atoms): from 2.6 min (120 k-points) to 16 min (480 k-points) on 16 vCPUs, summing to 5.7 h."]}}